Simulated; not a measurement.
{"formula": "HfS2Cl2", "space_group": "C2/m", "property": "refractive index and optical absorption", "method": {"name": "r²SCAN+rVV10 by independent particles, moved to HSE06's gap, without excitons, local fields, phonons or spin–orbit coupling", "program": "dft", "known_error": "In our tests on 54 crystals with direct gaps over 1.2 eV, it missed the refractive index measured below the gap by 3% on average, while Abbe numbers were about a quarter too high, and absorption near the edge was often only half the measured."}, "notes": ["Local fields would lower the index and the absorption most for light polarised perpendicular to its layers. In our tests on four layered semiconductors, that index less the one within the layers was 0.2 to 0.6 too high, so a large birefringence may be half the real one, and a small one many times too small or of the wrong sign.", "The onsets share the error of HSE06's gap. In our tests on 150 semiconductors to which it gave 1 to 4 eV, HSE06 missed the measured gap by 0.3 eV on average, and was up to about 1 eV too narrow in ionic ones.", "Coordinates of k are in the reciprocal axes of the conventional cell.", "The remaining notes are on the crystal's structure and ground state.", "The gap in r²SCAN+rVV10 is typically 20 to 30% too narrow, by our tests."], "structure": {"cell": {"a": 6.326, "b": 11.797, "c": 6.592, "beta": 111.3}, "sites": [["Hf", "4g", 0, 0.1431, 0], ["S", "4i", 0.1431, 0, 0.3237], ["S", "4i", 0.3308, 0, 0.1235], ["Cl", "8j", 0.2265, 0.213, 0.76]], "relaxed_in": "r²SCAN+rVV10", "starting_structure": "a calculated one from the Open Quantum Materials Database"}, "values": {"refractive_index_at_long_wavelengths": 2.22, "electronic_permittivity": 4.94, "refractive_index_at_589_nm": 2.31, "refractive_index_at_589_nm_by_polarisation": {"at 47° from c": 2.23, "along b": 2.32, "at 26° from a": 2.38}, "birefringence_at_long_wavelengths": 0.13, "birefringence_at_589_nm": 0.147, "abbe_number": null, "onset_of_direct_absorption_at_1_per_μm_eV": 3.29, "onset_above_band_gap_eV": 0.74, "onset_of_direct_absorption_at_10_per_μm_eV": 4.37, "direct_absorption_at_589_nm_per_μm": 0, "efficiency_of_an_ideal_solar_cell_0.5_μm_thick_by_direct_absorption_percent": 4.8}, "ground_state": {"method": "r²SCAN+rVV10", "program": "dft", "energy_above_hull_meV_per_atom": 12, "magnetic_order": "none"}, "notes_on_the_results": {"notes": ["Every transition is moved up by 0.70 eV, which makes the least direct gap 2.56 eV, as in HSE06. That is also its band gap, to within 0.02 eV.", "The transition across r²SCAN+rVV10's least direct gap, at a point near k = (0.53, 0, −0.58), is forbidden or nearly so: its Kane energy 2|p|²/m is under 0.01 eV. The first transition at that point whose mean Kane energy is 1 eV or more lies 2.50 eV higher.", "Direct absorption that is under 1 per μm, but can still matter in a thick piece, begins at the least direct gap of 2.56 eV.", "Some polarisation reaches 1 per μm at 2.84 eV, and at 3.37 eV all of them do, a spread of 0.53 eV. The first polarisation lies at 53° from a and the last at 48° from c, 10° apart. In between, the strongest absorption falls back to 0.97 per μm, at 3.13 eV.", "Up to 10 eV, the mean ε₂, smoothed by 0.1 eV, has peaks of 1.0 at 3.6 eV, 6.9 at 5.9 eV, 8.3 at 6.5 eV and 5.5 at 8.7 eV.", "The mean index rises by 0.0811 from 656 to 486 nm, for an Abbe number of 16.2, which doesn't count, since the crystal absorbs at or near those wavelengths.", "Sunlight (AM1.5G) offers 5.6 mA/cm² above the band gap of 2.55 eV, of which a film 500 nm thick on a mirror, with no reflection at its front, absorbs 2.3. With only the radiative loss of a perfect absorber with that gap, a film's efficiency would be 4.8%."]}, "run_times": {"this_property": ["HSE06 single point with band energies (10 atoms, 40 k-points, bands at 5 k-points): 14 s on 16 vCPUs (AMD EPYC).", "r²SCAN+rVV10 single point with independent-particle optics (10 atoms, 80 k-points, 106 bands, k·p interpolation between the k-points): 55 s on 4 vCPUs (Intel Xeon).", "r²SCAN+rVV10 single point with independent-particle optics (10 atoms, 80 k-points, 1 k-point for the optics, 28 empty bands): 33 s on 4 vCPUs (Intel Xeon).", "Together these used 9.6 vCPU-minutes."]}}